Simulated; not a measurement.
{"formula": "Ti6VIn", "space_group": "R-3m", "property": "optical response and colour of a metal", "method": {"name": "r²SCAN", "program": "dft", "known_error": "In our tests on 21 metals, its reflectance near 633 nm missed the measured one by 4 percentage points in the median, but by 19 to 28 in copper, TiN and AuAl₂, and in an earlier test by 38 in VN."}, "notes": ["The spectrum is that of independent particles, without local fields or spin–orbit coupling. The free electrons' damping isn't calculated, but taken as 0.1 eV. The transitions between bands are smeared by 0.1 eV, and their lifetimes, which would smooth peaks and dips, are left out.", "A reflectance is a flat surface's at normal incidence, and the colour is that of its mirror reflection in daylight. They and ε are means over polarisations. The film is free-standing and has that mean ε, and the sunlight is AM1.5G. The sphere is far smaller than the wavelength, and a value for a range is a mean over photon energy. The dip is the lowest clear local minimum from 390 to 750 nm, and its place is only rough.", "These are the figures of the magnetic order that is given, and can change much with that order. The plasma energy and colour can be far off if the moments are false.", "The lowest plasmon is taken as the first energy at which ε₁ rises through zero with an ε₂ under 2, or under 5 if that zero is sharp. The strongest peak of energy loss can lie far higher. Over 8 eV ε₁ often grazes zero, so the plasmon can be many eV wide, and another zero could have counted. Its energy hasn't been tested against measurement.", "The remaining notes are on the crystal's structure and ground state.", "r²SCAN can give a metal moments that are too large, or that the real one lacks, and can choose the wrong order."], "values": {"unscreened_plasma_energy_of_free_electrons_eV": 2.06, "polarisation_of_plasmon_and_onset": "none, as they are those of the mean ε", "lowest_plasmon_eV": 15.69, "interband_onset_eV": null, "reflectance_percent": {"450 nm": 49, "550 nm": 50, "633 nm": 51, "650 nm": 51}, "permittivity_at_633_nm": {"ε1": 6.0, "ε2": 21}, "dip_in_reflectance": {"wavelength_nm": 460, "reflectance_percent": 48}, "interband_ε2": {"0.5 eV": 41, "0.75 eV": 33, "1 eV": 28, "1.25 eV": 28, "1.5 eV": 24, "2 eV": 21, "3 eV": 17, "5 eV": 6.8}, "colour_CIELAB": {"L*": 76, "a*": 0, "b*": 1, "C*": 1}, "sunlight_absorbed_by_an_opaque_piece_percent": 48, "daylight_through_a_10_nm_film_percent": 23, "width_of_hyperbolic_range_eV": 0.0, "absorption_of_a_small_sphere_in_water_um2_per_um3": {"400 to 700 nm": 12, "700 to 1350 nm": 4.6}, "mean_interband_ε2_from_800_to_2500_nm": 30}, "structure": {"cell": {"a": 4.657, "c": 22.725}, "sites": [["Ti", "6c", 0, 0, 0.1193], ["Ti", "6c", 0, 0, 0.2485], ["Ti", "6c", 0, 0, 0.3692], ["V", "3a", 0, 0, 0], ["In", "3b", 0, 0, 0.5]], "relaxed_in": "r²SCAN", "starting_structure": "a calculated one from the Alexandria database"}, "ground_state": {"method": "r²SCAN", "program": "dft", "energy_above_hull_meV_per_atom": 0, "magnetic_order": "ferrimagnetic"}, "notes_on_the_results": {"notes": ["The free electrons' plasma energy is 2.06 eV (2.0 across c and 2.1 along c). The mean ε₁ first rises through zero at 0.32 eV, but with an ε₂ of 68 that is too damped to count as a plasmon. The lowest zero that is sharp, or has little loss, is the plasmon at 15.69 eV.", "The mean ε₂ of the transitions between bands is already over 1 at 0.3 eV, the lowest energy that is looked at, so no onset is given. A clear window, in which it stays under 1 just above the plasmon, is looked for only where the plasmon lies under 5 eV.", "The absorption of a small sphere of it in water has no strong, clear peak between 0.5 and 5 eV, but rises to 79 μm² per μm³ by 5 eV. The sphere's plasmon needs ε₁ near −3.5 and a small ε₂."]}, "run_times": {"this_property": ["r²SCAN single point with independent-particle optics (8 atoms, 784 k-points, 131 bands, k·p interpolation between the k-points, spin-polarised): 67 s on 16 vCPUs (Intel Xeon)."]}}